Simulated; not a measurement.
{"material": "amorphous Si₆₁Mg₃₉ oxide", "family": "silicate glasses and oxynitrides", "design": {"base": "Si", "second": "Mg", "second_percent": 39, "third": null, "third_percent": 0, "fourth": null, "fourth_percent": 0, "nitrogen": 0}, "nominal_atomic_percent": {"Mg": 14.94, "O": 61.69, "Si": 23.37}, "method": "One cell of this glass, which learned potentials quenched from the melt and DFT then relaxed. One cell's values scatter about the glass's. Springs kept the hot anions from pairing. So fast a quench leaves more disorder than a real glass has, and the composition may really crystallise or unmix. VASP then calculated the cells in r²SCAN+rVV10 at one k-point, without spin. A cell counts as relaxed if no force is over 0.15 eV/Å. A learned potential proposes how the ions follow a strain or a field, and directions in which it slides are pinned. That can leave one cell's modulus a fifth too high. The moduli are Voigt's averages, an upper bound. Neighbours are counted within 1.32 times the cation's usual distance to its three nearest anions, and their means are over the cations. The mean bond length averages each kind of bond's median. The formation energy is from the elements' crystals and molecules, whose runs had their own cutoff and k-meshes, with no correction. The electrons' responses are plain r²SCAN's. The spectrum is of independent electrons on a finer mesh, with the empty bands raised by HSE06's shift. Tauc's line is fitted where α is 30,000 to 200,000 per cm, and no gap is given where it ends well below the cells' lowest transitions. The index is at 633 nm, from ε∞ in a finite field, with that spectrum's dispersion.", "check_against_measurements": {"summary": "Against measurements on dense films and bulk glasses of oxides and oxynitrides, this method's mean error, and its root-mean-square error in a change, were: density 1% low and 5% (45 cases); Young's modulus 18% low and 21% (29 cases); index 1% high and 3% (34 cases); dielectric constant κ 3% low and 37% (76 cases); Tauc gap 13% low and 23% (31 cases, and 1 with no value). Over amorphous materials of all sorts, they were 1% high and 2% for 50 bond lengths, and 1% high and 13% for 53 coordination numbers. No formation energy or thermal conductivity was compared.", "properties": {"density": {"bar": "met", "least_change_taken_as_resolved": "12%"}, "Young's modulus": {"bar": "missed, with an error in a change of 21% (23% among films), against a bar of 11% and 64% for predicting no change", "least_change_taken_as_resolved": "26%"}, "refractive index": {"bar": "missed, with an error in a change of 4.1% among films, against a bar of 3.5% and 19% for predicting no change", "least_change_taken_as_resolved": "7%"}, "dielectric constant κ": {"bar": "missed, with an error in a change of 37% (45% among films), against a bar of 15% and 90% for predicting no change", "least_change_taken_as_resolved": "57%"}, "Tauc gap": {"bar": "missed, with an error in a change of 23%, against a bar of 9% and 39% for predicting no change", "least_change_taken_as_resolved": "26%"}, "mean bond length": {"bar": "missed, with an error in a change of 2.7% among films, against a bar of 2% and 22% for predicting no change", "least_change_taken_as_resolved": "4%"}, "mean coordination number": {"bar": "missed, with an error in a change of 13% (15% among films), against a bar of 10% and 69% for predicting no change", "least_change_taken_as_resolved": "17%"}}}, "atoms_in_the_cell": {"Mg": 15, "O": 61, "Si": 23}, "density_g_per_cm3": 2.741, "youngs_modulus_gpa": 75.406, "mean_coordination": 4.263, "mean_bond_length_angstrom": 1.795, "formation_energy_ev_per_atom": -2.971, "bulk_modulus_gpa": 64.526, "shear_modulus_gpa": 28.886, "failures": [], "structure_from_the_learned_potential": {"cubic_cell_side_angstrom": 10.639, "positions_angstrom": {"Mg": [[9.457, 1.663, 3.788], [8.188, 0.987, 9.938], [3.768, 4.534, 2.295], [4.517, 4.04, 5.529], [2.488, 7.867, 1.885], [8.285, 6.031, 2.659], [7.654, 9.615, 7.599], [4.274, 9.212, 9.604], [8.458, 7.301, 5.531], [0.135, 3.443, 9.049], [9.814, 4.224, 6.233], [3.557, 7.881, 4.739], [4.298, 0.414, 6.511], [0.33, 4.139, 1.915], [5.631, 6.73, 7.273]], "O": [[0.338, 8.769, 2.193], [9.433, 0.003, 0.778], [5.375, 7.191, 5.378], [9.201, 3.343, 7.876], [0.189, 8.646, 10.356], [10.237, 5.748, 2.83], [4.163, 8.003, 2.86], [2.771, 6.266, 6.671], [2.895, 10.301, 2.645], [6.486, 7.078, 2.807], [6.607, 2.615, 7.871], [1.615, 7.835, 8.361], [9.264, 6.064, 6.83], [4.514, 2.913, 9.139], [1.918, 7.162, 3.728], [7.774, 4.839, 1.109], [8.556, 8.262, 1.098], [2.426, 1.586, 4.141], [8.119, 9.17, 5.613], [0.6, 5.547, 5.259], [6.676, 7.04, 10.536], [5.942, 9.109, 1.149], [7.34, 2.161, 0.586], [10.205, 2.328, 2.073], [0.12, 2.875, 4.809], [1.949, 3.881, 3.032], [6.457, 4.726, 9.456], [0.914, 10.347, 8.393], [7.455, 3.098, 3.177], [2.762, 5.611, 9.233], [10.084, 7.788, 4.377], [7.348, 7.503, 7.693], [2.674, 6.029, 1.218], [0.648, 4.647, 10.638], [0.904, 4.41, 7.505], [7.542, 5.823, 4.553], [2.959, 3.671, 0.4], [2.467, 1.253, 6.682], [5.17, 4.765, 7.239], [2.957, 9.232, 0.387], [4.863, 5.142, 3.942], [5.374, 3.733, 1.615], [3.586, 9.846, 5.118], [3.763, 1.141, 0.473], [3.649, 10.556, 8.431], [8.065, 2.849, 5.729], [9.675, 8.34, 8.131], [9.477, 10.403, 3.48], [1.128, 9.859, 4.553], [6.164, 9.494, 3.755], [5.422, 2.453, 5.079], [1.255, 0.662, 0.901], [4.271, 7.622, 8.397], [2.087, 1.962, 9.219], [7.455, 0.885, 4.411], [2.565, 3.883, 5.512], [6.084, 10.339, 6.399], [8.792, 6.051, 9.497], [8.373, 0.816, 7.86], [7.295, 9.616, 9.663], [10.012, 1.997, 10.081]], "Si": [[2.523, 10.621, 4.209], [2.87, 6.856, 8.228], [6.0, 6.244, 4.211], [6.939, 10.092, 5.044], [0.454, 8.857, 8.778], [10.513, 9.286, 3.741], [8.112, 2.315, 7.354], [8.804, 6.899, 8.095], [0.485, 6.518, 3.956], [5.662, 3.776, 8.425], [3.383, 2.397, 10.14], [9.951, 9.117, 0.968], [2.235, 0.687, 8.13], [7.443, 5.621, 10.321], [2.194, 5.091, 0.018], [1.671, 2.99, 4.355], [6.874, 3.293, 1.57], [10.434, 1.352, 0.82], [5.635, 8.499, 2.634], [1.73, 5.035, 6.339], [6.915, 2.403, 4.587], [7.169, 8.559, 0.217], [2.723, 0.033, 1.088]]}}, "structure_relaxed_by_dft": {"cubic_cell_side_angstrom": 10.636, "positions_angstrom": {"Mg": [[9.462, 1.632, 3.777], [8.186, 0.983, 9.938], [3.76, 4.545, 2.29], [4.511, 4.031, 5.52], [2.5, 7.861, 1.892], [8.298, 6.054, 2.648], [7.656, 9.616, 7.602], [4.245, 9.186, 9.583], [8.462, 7.3, 5.527], [0.102, 3.47, 9.058], [9.785, 4.224, 6.232], [3.564, 7.877, 4.741], [4.307, 0.417, 6.511], [0.313, 4.132, 1.906], [5.629, 6.724, 7.271]], "O": [[0.359, 8.754, 2.194], [9.441, 10.629, 0.77], [5.387, 7.19, 5.376], [9.171, 3.366, 7.889], [0.198, 8.638, 10.35], [10.24, 5.743, 2.823], [4.174, 8.003, 2.867], [2.765, 6.249, 6.661], [2.894, 10.29, 2.65], [6.505, 7.093, 2.818], [6.589, 2.6, 7.885], [1.609, 7.818, 8.351], [9.257, 6.066, 6.833], [4.492, 2.935, 9.139], [1.929, 7.151, 3.738], [7.77, 4.849, 1.112], [8.565, 8.246, 1.108], [2.416, 1.588, 4.124], [8.136, 9.171, 5.616], [0.587, 5.532, 5.258], [6.661, 7.048, 10.539], [5.964, 9.126, 1.163], [7.355, 2.174, 0.588], [10.209, 2.314, 2.077], [0.104, 2.867, 4.805], [1.933, 3.893, 3.027], [6.455, 4.731, 9.45], [0.916, 10.339, 8.379], [7.433, 3.11, 3.172], [2.764, 5.595, 9.226], [10.088, 7.775, 4.376], [7.338, 7.507, 7.696], [2.682, 6.033, 1.214], [0.638, 4.662, 10.635], [0.892, 4.399, 7.507], [7.561, 5.813, 4.545], [2.931, 3.659, 0.413], [2.464, 1.25, 6.664], [5.171, 4.762, 7.226], [2.962, 9.219, 0.39], [4.871, 5.136, 3.939], [5.367, 3.763, 1.585], [3.592, 9.844, 5.122], [3.77, 1.141, 0.478], [3.649, 10.552, 8.423], [8.041, 2.88, 5.742], [9.669, 8.342, 8.128], [9.466, 10.371, 3.45], [1.127, 9.854, 4.561], [6.174, 9.519, 3.758], [5.412, 2.434, 5.075], [1.262, 0.655, 0.9], [4.265, 7.607, 8.386], [2.087, 1.952, 9.214], [7.49, 0.9, 4.428], [2.557, 3.874, 5.503], [6.098, 10.354, 6.402], [8.788, 6.061, 9.506], [8.375, 0.821, 7.858], [7.328, 9.615, 9.666], [10.011, 1.997, 10.074]], "Si": [[2.524, 10.62, 4.214], [2.863, 6.837, 8.216], [6.012, 6.237, 4.21], [6.957, 10.101, 5.049], [0.456, 8.85, 8.771], [10.517, 9.27, 3.74], [8.097, 2.323, 7.36], [8.797, 6.904, 8.099], [0.491, 6.505, 3.954], [5.652, 3.779, 8.425], [3.373, 2.393, 10.143], [9.962, 9.104, 0.973], [2.232, 0.689, 8.119], [7.433, 5.628, 10.321], [2.19, 5.09, 0.02], [1.659, 2.989, 4.346], [6.867, 3.309, 1.564], [10.437, 1.344, 0.814], [5.645, 8.513, 2.644], [1.719, 5.018, 6.336], [6.913, 2.412, 4.585], [7.179, 8.562, 0.228], [2.732, 0.027, 1.092]]}}, "run_times": ["melt and quench on the learned potential PET-MAD-S 1.6 (with VASP's single points, to correct its pressure), 6 runs (99 to 102 atoms): 2,812 to 6,003 s each on 4 vCPUs (AMD EPYC, Intel Xeon).", "r²SCAN+rVV10 relaxation in VASP, 6 runs (99 to 102 atoms): 175 to 873 s each on 16 vCPUs (AMD EPYC, Intel Xeon).", "r²SCAN response to a field in VASP, 4 runs (99 to 102 atoms): 674 to 1,679 s each on 16 vCPUs (AMD EPYC, Intel Xeon).", "r²SCAN+rVV10 force constants in VASP, 4 runs (99 to 102 atoms): 388 to 684 s each on 16 vCPUs (AMD EPYC, Intel Xeon).", "r²SCAN+rVV10 elastic constants in VASP, 6 runs (99 to 102 atoms): 623 to 988 s each on 16 vCPUs (AMD EPYC, Intel Xeon).", "HSE06 levels in VASP, 4 runs (99 to 102 atoms): 75 to 143 s each on 16 vCPUs (AMD EPYC, Intel Xeon).", "r²SCAN optical spectrum in VASP, 4 runs (99 to 102 atoms): 360 to 747 s each on 16 vCPUs (AMD EPYC, Intel Xeon).", "r²SCAN response to a field in VASP (again, by damped steps, as the Born charges had missed their sum rule) (102 atoms): 1,156 s on 16 vCPUs (Intel Xeon)."]}